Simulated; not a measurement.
{"material": "amorphous SiO₂/largely crystalline HfO₂ with an oxide layer of 75% Y and 25% Li", "family": "dipole layers between amorphous silica and largely crystalline hafnia", "design": {"dopant": "Li", "codopant": "Y", "share": 75}, "added_cations_1e14_per_cm2": {"Li": 1.81, "Y": 5.44}, "method": "Learned potentials made this structure. NEP89 quenched the two films, and PET-MAD relaxed them, and then, with every mass set to 25 u, melted the middle of the stack at 5000 K, held it at 3200 K for 4.5 ps, cooled it to 1400 K in 9 ps and then to 100 K, and relaxed it. r²SCAN at 500 eV (PAW, Γ point, dipole correction) then relaxed it for up to 12 steps, towards 0.12 eV/Å. Atoms tagged 0 stayed where the potentials put them, and those tagged 2 moved as one body. The undoped stacks' and crystalline oxides' values were calculated beforehand in the DFT code, with the same PAW files. A threshold shift is the vacuum step of a blank, which is the same stack with a layer of HfO₂, less this stack's.", "check_against_measurements": "This method missed its check: for six elements, differences between mean shifts were 0.32 V off, where 0.25 was allowed and predicting no change gives 0.44. That supports a large change's direction, and not its size. The other quantities are unchecked. No measured shift was compared for Li. Measured with Y alone, in other stacks: −0.14 V for 0.1 nm of its oxide, and −0.22 V for 0.7 nm (Zheng et al., IEEE Transactions on Electron Devices, 2022).", "limits": "There is no silicon channel, gate metal or fixed charge, and the layer was put at the interface by hand. The potentials have no explicit long-range electrostatics. PET-MAD's energies favour large dipoles more than r²SCAN's do, so it probably exaggerates differences between layers. The slab's free faces can set its gap. The melt's height is fixed by an assumed volume for each oxide, which the added thickness mostly repeats.", "note": "This is one small glass. Its step scatters from glass to glass by 0.6 to 1.2 V, depending on the layer, so only the mean of many is a prediction. A state's shares are as the DFT code divides it among the atoms, and another division would give other shares.", "zero_of_the_shifts": "The blank only adds HfO₂ to HfO₂, which should shift nothing, yet its vacuum step lies 0.26 ± 0.05 V from that of the stack with no layer, for an unknown cause. So the zero of these shifts is unsure by about that much, and those from the blank were mostly more negative than the measured ones.", "threshold_shift_of_all_cells_V": {"mean": -0.529, "standard_error": 0.073, "cells": 128, "mean_from_the_stack_with_no_layer": -0.265}, "r2SCAN": {"vacuum_step_hafnia_less_silica_eV": -0.408, "slab_gap_eV": 3.899, "highest_filled_state_shares": {"O": 0.95, "Si": 0.0, "Hf": 0.04, "Y": 0.01, "Li": 0.0}, "lowest_empty_state_shares": {"O": 0.68, "Si": 0.19, "Hf": 0.04, "Y": 0.09, "Li": 0.01}, "threshold_shift_V": -1.236, "largest_force_left_eV_per_angstrom": 0.103, "dopants": {"Li": {"effective_coordination_number": 3.11, "oxygen_bond_angstrom": 1.939, "share_of_its_oxygens_on_Si": 0.0, "share_of_its_oxygens_on_Hf": 1.0}, "Y": {"effective_coordination_number": 4.95, "oxygen_bond_angstrom": 2.231, "share_of_its_oxygens_on_Si": 0.24, "share_of_its_oxygens_on_Hf": 0.84}}, "Si_O_Si_bridges": 44, "oxygens_on_one_Si": 8, "O_O_bonds": 0}, "structure_from_the_learned_potentials": {"cell_angstrom": [10.5, 10.5, 29.0], "elements": "O Si Si O O Si Si O O Si O O Si O O O O O Si O O O O O O O O O Si O O Si O O O Si Si O O O Si O O O Si O O Si O O Si Si Si O Si O O O O Si O O Si Si Si O Si Si O O O O O O Hf O Hf Hf O O O O Hf Hf O Hf O O O O O O Hf Hf O O Hf Hf O O Hf O O Hf Hf O O O O Hf Hf O O Hf O O Hf O O O O O Hf O O Hf O Hf O Hf O O O O Hf O O O Hf O O O O Hf Y O O O Y O Y O Y O Y Li Y O O Li O O", "tags": "011101000001011010001111010101010000000011110111101000111001010111011001112211222121221112221211221122122221111211211122121212111222221211221121111111111111111111", "positions_angstrom": [[0.079, 10.281, 7.781], [8.481, 2.483, 12.946], [7.337, 5.831, 10.641], [0.788, 3.45, 9.918], [1.404, 2.57, 7.577], [7.208, 3.247, 9.167], [5.028, 10.358, 7.145], [2.867, 2.865, 5.467], [10.083, 4.404, 7.801], [9.795, 4.608, 6.189], [2.537, 8.238, 8.549], [8.723, 3.102, 9.634], [1.362, 2.436, 5.956], [1.913, 0.763, 12.176], [3.776, 10.247, 10.795], [9.0, 10.304, 5.622], [7.273, 7.278, 9.936], [5.268, 10.115, 8.724], [1.043, 3.939, 8.377], [8.203, 4.44, 5.838], [8.729, 9.241, 9.448], [5.969, 5.809, 11.596], [9.791, 2.684, 12.017], [1.214, 9.385, 10.25], [4.459, 1.349, 6.842], [8.75, 8.312, 11.867], [0.972, 0.906, 5.565], [4.608, 7.84, 10.429], [0.024, 10.211, 6.143], [0.073, 6.98, 13.12], [4.045, 9.175, 6.612], [6.38, 2.21, 11.773], [6.815, 3.069, 7.621], [0.403, 8.743, 5.622], [2.076, 5.134, 7.982], [9.358, 0.05, 8.833], [3.682, 5.298, 8.204], [0.218, 3.483, 5.429], [10.279, 6.094, 5.739], [7.656, 1.917, 5.502], [4.479, 6.355, 11.023], [8.767, 5.761, 11.405], [7.255, 3.525, 12.423], [4.937, 2.464, 12.424], [0.621, 7.326, 6.362], [3.964, 5.406, 9.808], [7.522, 1.197, 12.44], [4.984, 9.425, 10.181], [6.46, 9.559, 10.932], [2.228, 7.192, 6.152], [2.276, 9.894, 11.449], [4.264, 2.882, 6.313], [7.805, 0.562, 6.367], [8.265, 0.832, 7.912], [10.012, 2.546, 10.41], [6.332, 2.268, 10.154], [6.923, 4.8, 9.494], [6.435, 10.212, 6.363], [4.238, 3.925, 7.57], [9.866, 6.984, 11.707], [4.31, 6.599, 7.45], [0.372, 7.045, 10.413], [3.308, 7.849, 7.16], [10.334, 2.643, 15.33], [1.042, 8.064, 9.27], [9.98, 0.982, 9.999], [7.058, 3.302, 6.05], [7.765, 8.664, 10.588], [3.719, 5.94, 12.419], [5.545, 3.432, 5.433], [0.199, 7.421, 7.947], [8.881, 2.428, 14.499], [4.165, 8.967, 17.683], [3.686, 3.685, 14.499], [4.16, 3.787, 22.046], [0.278, 3.79, 23.52], [5.02, 9.212, 19.454], [3.031, 2.02, 18.961], [5.575, 5.542, 21.563], [3.046, 5.537, 21.757], [2.72, 0.286, 23.568], [1.855, 7.59, 19.53], [6.823, 2.036, 23.146], [5.189, 5.401, 19.131], [8.297, 5.537, 21.758], [6.824, 9.035, 23.146], [1.344, 6.717, 15.862], [3.262, 5.859, 18.131], [4.953, 1.327, 15.254], [7.969, 7.285, 23.57], [5.529, 3.79, 23.518], [5.572, 2.04, 21.56], [10.173, 5.729, 16.315], [1.575, 9.034, 23.147], [8.371, 4.823, 17.158], [9.476, 3.808, 19.971], [1.574, 5.536, 23.148], [4.161, 7.287, 22.047], [3.933, 0.321, 19.947], [8.788, 6.88, 15.547], [1.574, 2.036, 23.146], [0.278, 0.29, 23.519], [2.631, 10.264, 15.351], [9.411, 3.787, 22.046], [9.41, 7.288, 22.046], [0.278, 7.291, 23.522], [0.324, 2.041, 21.562], [9.655, 0.109, 19.926], [3.96, 3.814, 19.913], [2.65, 7.516, 17.241], [6.566, 1.999, 19.506], [3.047, 9.036, 21.758], [10.167, 2.104, 16.874], [8.488, 5.4, 19.08], [7.97, 0.285, 23.568], [1.428, 3.151, 19.317], [10.218, 1.974, 19.135], [1.347, 0.697, 18.523], [2.719, 7.284, 23.57], [3.046, 2.038, 21.757], [9.368, 7.533, 19.846], [8.296, 9.037, 21.758], [5.036, 4.417, 13.272], [2.72, 3.786, 23.571], [6.804, 4.093, 19.562], [9.41, 0.288, 22.045], [5.388, 4.682, 17.205], [0.986, 0.176, 16.383], [4.593, 7.274, 19.98], [4.159, 0.287, 22.045], [5.528, 0.291, 23.518], [0.325, 5.541, 21.563], [8.296, 2.038, 21.756], [5.528, 7.29, 23.521], [0.399, 8.827, 19.403], [0.324, 9.04, 21.562], [2.883, 2.482, 17.037], [6.629, 10.334, 19.364], [6.825, 5.536, 23.147], [5.575, 9.04, 21.563], [6.196, 4.903, 14.645], [6.838, 6.585, 18.546], [7.97, 3.786, 23.57], [4.608, 3.01, 16.33], [1.711, 5.313, 19.635], [9.927, 9.949, 15.46], [5.156, 2.045, 18.145], [0.995, 1.711, 14.773], [4.787, 9.594, 15.695], [0.989, 8.863, 17.448], [8.665, 8.665, 14.44], [3.746, 7.595, 15.478], [6.726, 6.302, 16.236], [6.657, 8.524, 15.254], [2.968, 1.512, 13.9], [8.284, 2.928, 17.01], [2.273, 7.133, 13.859], [0.138, 4.194, 15.194], [8.235, 1.958, 18.555], [8.103, 9.303, 19.822], [2.517, 8.685, 12.488], [10.49, 5.707, 18.277]]}, "structure_after_r2SCAN": {"cell_angstrom": [10.5, 10.5, 29.0], "elements": "O Si Si O O Si Si O O Si O O Si O O O O O Si O O O O O O O O O Si O O Si O O O Si Si O O O Si O O O Si O O Si O O Si Si Si O Si O O O O Si O O Si Si Si O Si Si O O O O O O Hf O Hf Hf O O O O Hf Hf O Hf O O O O O O Hf Hf O O Hf Hf O O Hf O O Hf Hf O O O O Hf Hf O O Hf O O Hf O O O O O Hf O O Hf O Hf O Hf O O O O Hf O O O Hf O O O O Hf Y O O O Y O Y O Y O Y Li Y O O Li O O", "tags": "011101000001011010001111010101010000000011110111101000111001010111011001112211222121221112221211221122122221111211211122121212111222221211221121111111111111111111", "positions_angstrom": [[0.079, 10.281, 7.781], [8.264, 2.686, 12.854], [7.267, 5.851, 10.58], [0.754, 3.449, 9.916], [1.404, 2.57, 7.577], [7.167, 3.235, 9.165], [5.028, 10.358, 7.145], [2.867, 2.865, 5.467], [10.083, 4.404, 7.801], [9.795, 4.608, 6.189], [2.537, 8.238, 8.549], [8.692, 3.124, 9.582], [1.362, 2.436, 5.956], [1.743, 0.942, 11.899], [3.771, 10.318, 10.832], [9.0, 10.304, 5.622], [7.238, 7.278, 9.82], [5.268, 10.115, 8.724], [1.043, 3.939, 8.377], [8.203, 4.44, 5.838], [8.707, 9.23, 9.392], [5.909, 5.961, 11.54], [9.62, 2.741, 11.981], [1.189, 9.433, 10.166], [4.459, 1.349, 6.842], [8.706, 8.297, 11.803], [0.972, 0.906, 5.565], [4.551, 7.924, 10.301], [0.024, 10.211, 6.143], [0.072, 6.786, 13.012], [4.045, 9.175, 6.612], [6.184, 2.271, 11.692], [6.815, 3.069, 7.621], [0.403, 8.743, 5.622], [2.076, 5.134, 7.982], [9.358, 0.05, 8.833], [3.682, 5.298, 8.204], [0.218, 3.483, 5.429], [10.279, 6.094, 5.739], [7.656, 1.917, 5.502], [4.434, 6.474, 10.929], [8.701, 5.759, 11.316], [7.054, 3.642, 12.195], [4.719, 2.585, 12.232], [0.621, 7.326, 6.362], [3.966, 5.421, 9.79], [7.311, 1.327, 12.509], [4.963, 9.495, 10.187], [6.453, 9.542, 10.936], [2.228, 7.192, 6.152], [2.196, 10.011, 11.376], [4.264, 2.882, 6.313], [7.805, 0.562, 6.367], [8.265, 0.832, 7.912], [9.957, 2.562, 10.398], [6.286, 2.194, 10.076], [6.813, 4.773, 9.496], [6.435, 10.212, 6.363], [4.238, 3.925, 7.57], [9.811, 6.955, 11.662], [4.31, 6.599, 7.45], [0.333, 7.086, 10.381], [3.308, 7.849, 7.16], [10.02, 3.171, 15.145], [1.034, 8.075, 9.256], [9.916, 0.992, 10.014], [7.058, 3.302, 6.05], [7.739, 8.639, 10.514], [3.617, 6.134, 12.277], [5.545, 3.432, 5.433], [0.199, 7.421, 7.947], [8.523, 2.942, 14.403], [3.578, 9.587, 17.372], [3.282, 4.08, 14.157], [3.543, 4.341, 21.658], [-0.339, 4.344, 23.132], [4.516, 9.781, 19.101], [2.495, 2.533, 18.653], [4.959, 6.096, 21.175], [2.429, 6.091, 21.37], [2.103, 0.84, 23.181], [1.296, 8.134, 19.166], [6.207, 2.59, 22.758], [4.614, 5.941, 18.784], [7.68, 6.092, 21.37], [6.208, 9.59, 22.759], [0.952, 7.246, 15.631], [2.681, 6.32, 17.865], [4.507, 1.772, 14.994], [7.352, 7.84, 23.182], [4.912, 4.344, 23.13], [4.956, 2.594, 21.173], [9.688, 6.345, 15.905], [0.958, 9.589, 22.76], [7.87, 5.416, 16.744], [8.931, 4.385, 19.573], [0.958, 6.09, 22.761], [3.544, 7.842, 21.66], [3.375, 0.845, 19.584], [8.295, 7.455, 15.063], [0.958, 2.59, 22.758], [-0.338, 0.844, 23.132], [2.157, 10.694, 15.055], [8.795, 4.341, 21.658], [8.794, 7.843, 21.659], [-0.339, 7.846, 23.134], [-0.293, 2.595, 21.175], [9.033, 0.664, 19.546], [3.396, 4.33, 19.549], [2.164, 8.038, 17.055], [6.091, 2.576, 19.166], [2.43, 9.59, 21.37], [9.838, 2.578, 16.643], [7.949, 5.988, 18.672], [7.353, 0.84, 23.181], [0.879, 3.659, 18.925], [9.66, 2.518, 18.792], [0.807, 1.119, 18.303], [2.102, 7.838, 23.183], [2.429, 2.593, 21.369], [8.78, 8.106, 19.455], [7.679, 9.592, 21.37], [4.832, 4.547, 13.047], [2.104, 4.34, 23.184], [6.263, 4.661, 19.2], [8.793, 0.842, 21.657], [4.804, 5.203, 16.863], [0.533, 0.671, 16.117], [4.035, 7.84, 19.57], [3.543, 0.842, 21.658], [4.911, 0.846, 23.131], [-0.291, 6.096, 21.176], [7.68, 2.592, 21.368], [4.911, 7.844, 23.134], [-0.134, 9.426, 19.036], [-0.292, 9.594, 21.174], [2.364, 2.872, 16.694], [6.11, 10.91, 19.02], [6.208, 6.09, 22.76], [4.958, 9.594, 21.176], [5.903, 5.038, 14.472], [6.273, 7.128, 18.118], [7.354, 4.34, 23.183], [4.115, 3.46, 16.061], [1.067, 5.818, 19.277], [9.43, 10.561, 15.165], [4.63, 2.583, 17.862], [0.598, 2.224, 14.473], [4.284, 10.036, 15.392], [0.449, 9.366, 17.094], [8.092, 9.344, 14.159], [3.489, 7.888, 15.388], [6.18, 6.788, 15.862], [6.145, 9.039, 14.935], [2.555, 1.893, 13.649], [7.716, 3.526, 16.515], [2.131, 7.196, 13.766], [-0.192, 4.714, 15.023], [7.701, 2.567, 18.107], [7.573, 9.836, 19.422], [2.372, 8.865, 12.484], [9.929, 6.331, 17.878]]}, "run_times": ["melt and quench of 2 cells with the learned potential PET-MAD, 64 runs (162 atoms): 1,920 to 5,790 s each on 4 vCPUs (AMD EPYC, Intel Xeon).", "r²SCAN relaxation, 128 runs (162 atoms): 92 to 1,271 s each on 16 vCPUs (AMD EPYC, Intel Xeon).", "HSE06 single point, 4 runs (162 atoms): 438 to 804 s each on 16 vCPUs (AMD EPYC, Intel Xeon)."]}